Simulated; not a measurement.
{"formula": "Ba3Ru2OsO9", "space_group": "R-3m", "property": "orbital make-up of the electronic states", "method": {"name": "r²SCAN, with Löwdin's projections of the states", "program": "our DFT code", "known_error": "In our tests on 61 crystals, our DFT code and VASP agreed within 0.05 eV on a centre and 1 point on a share nine times in ten, but another choice of orbitals often changes a share by 10 to 60% of itself, and typically moves a centre by 0.1 eV, or by 0.3 for an early metal's d and 0.7 for a metal's p."}, "notes": ["Our DFT code projects the states on free atoms' orbitals, made orthogonal by Löwdin's method, and our own script averages over energy, so counts and shares are approximate.", "A shell's centre is the mean energy of the middle 80% of its filled states, over all its element's atoms, and its marks are the means around their 10% and 90% points. Its count includes its share of the bonds, so a formally empty shell has one too.", "What a shell has below the lowest energy that is counted, as in the 2s bands of N, O and F, is left out, so its count can be short.", "Energies are from the Fermi level, and states are counted down to −12 eV, or −17 for Ba 5p. A shell may have gaps between its marks, so its centre is a mean and needn't be a level. Weight in a distant band can pull a mark far out, and the centre too.", "Densities of states are of both spins, and are converged to about 5%, except beside narrow peaks and in dips. Those at the Fermi level are averaged over about 0.1 eV, so beside a steep edge they take in its tail.", "The rest of the states lies in shells that aren't named, such as most elements' outer s, or in no orbital, as between the atoms. Most metals' empty p shells aren't projected on, so their neighbours' counts and shares take in part of that weight.", "The empty d shell of Ba is projected on for the shares, and not for the counts.", "The d shell of Ba is wide enough to take in part of the neighbours' states, so its weight at the Fermi level can be too high.", "These states are calculated without spin–orbit coupling, which would split Ba 5p and Os 5d.", "The remaining notes are on the crystal's structure and ground state.", "Without a U, r²SCAN can turn an insulating oxide or halide with moments into a metal.", "The magnetic orders were compared without spin–orbit coupling, which is strong on Ru and Os, and can change which is lowest.", "r²SCAN can give a metal moments that are too large, or that the real one lacks, and can choose the wrong order."], "caution": "The crystal's structure or ground state is in some doubt; see the notes after the results.", "structure": {"cell": {"a": 5.794, "c": 21.603}, "sites": [["Ba", "3a", 0, 0, 0], ["Ba", "6c", 0, 0, 0.2213], ["Ru", "6c", 0, 0, 0.3832], ["Os", "3b", 0, 0, 0.5], ["O", "9e", 0.5, 0, 0], ["O", "18h", 0.1563, 0.8437, 0.5558]], "relaxed_in": "r²SCAN", "starting_structure": "a calculated one, made by putting other elements into a structure from the Materials Project or the Crystallography Open Database and relaxing it with the learned potential PET-OMat"}, "values": {"filled_shells": {"Ba 5p": {"electrons_per_atom": 5.9, "centre_eV": -12.9, "lower_mark_eV": -13.2, "upper_mark_eV": -11.9}, "Ru 4d": {"electrons_per_atom": 6.1, "centre_eV": -3.77, "lower_mark_eV": -7.2, "upper_mark_eV": -0.6}, "Os 5d": {"electrons_per_atom": 5.4, "centre_eV": -5.42, "lower_mark_eV": -7.8, "upper_mark_eV": -1.3}, "O 2p": {"electrons_per_atom": 5.0, "centre_eV": -4.69, "lower_mark_eV": -7.1, "upper_mark_eV": -2.2}}, "states_at_the_fermi_level_per_eV_per_atom": 0.19, "mean_states_per_eV_per_atom_in_ranges_from_the_fermi_level": {"−1.5 to 0 eV": 0.35, "−0.3 to 0 eV": 0.16, "0 to 0.3 eV": 0.51, "0 to 1.5 eV": 0.3}, "shares_at_the_fermi_level_percent": {"Ru 4d": 38, "O 2p": 31, "Os 5d": 25, "Ba 5d": 4, "the rest": 2}, "states_at_the_fermi_level_per_eV_per_atom_of_its_element": {"Ba 5d": 0.038, "Ru 4d": 0.55, "Os 5d": 0.73, "O 2p": 0.099}}, "ground_state": {"method": "r²SCAN", "program": "our DFT code", "energy_above_hull_meV_per_atom": 11, "magnetic_order": "ferrimagnetic", "kind_of_order_is_decided_in_this_method": false}, "notes_on_the_results": {"notes": ["Within 1.5 eV of the Fermi level the density of states, per eV and atom and averaged over about 0.1 eV, is highest (0.64) at +0.30 eV. It stays above half of that from +0.03 to +0.42 eV. Within 1.5 eV of the Fermi level it is lowest (0.093) at +1.25 eV.", "The remaining notes are on the crystal's structure and ground state.", "The Ru and Os ions lie on a symmetry axis and, by a rough count from the net moment, may have their d level partly filled, and no run started from a Jahn–Teller distortion that alternates from ion to ion. So r²SCAN could have missed a gap that needs such a distortion, or an order of the orbitals or charges.", "Spin–orbit coupling takes the ground state's density of states at the Fermi level from 0.19 to 0.36 per eV per atom."]}, "run_times": {"this_property": ["Our DFT code, r²SCAN single point with density of states, 2 runs (15 atoms, 7×7×7 k-mesh, 14×14×14 k-mesh for the density of states, spin-polarised): 65 to 85 s each on 16 vCPUs.", "Of these, the runs added for the analysis of the shells (methods run: r²SCAN) used 17 vCPU-minutes.", "Of these, the runs added for the analysis of the Fermi level (methods run: r²SCAN) used 23 vCPU-minutes.", "A calculation may also rest on runs that weren't added for it."]}}